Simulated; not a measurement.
{"formula": "Ba3Bi2F12", "space_group": "P1", "property": "spin–orbit splittings at the band edges", "method": {"name": "r²SCAN with spin–orbit coupling", "program": "dft", "known_error": "In our tests on 11 semiconductors with no atom heavier than tellurium, r²SCAN's split-off energies were typically 5% under the measured ones (in Carrier and Wei, arXiv:cond-mat/0403409), while its gaps are usually too narrow, and its spin splittings have had only one test against measurement (Sakano et al., arXiv:1205.3005)."}, "notes": ["The bands, and so the gap, were made self-consistent with spin–orbit coupling, with no atom moved.", "Coordinates of k are in the reciprocal axes of the conventional cell.", "The remaining notes are on the crystal's structure and ground state.", "Without spin–orbit coupling, the gap in r²SCAN of a compound of Pb, Bi or Po can be far wider than the real one, as it is in PbTe and Bi₂Te₃.", "With spin–orbit coupling a gap in r²SCAN is usually too narrow, so it needn't be nearer the real one than the gap without."], "structure": {"cell": {"a": 4.343, "b": 4.384, "c": 17.652, "alpha": 91.47, "beta": 94.93, "gamma": 119.2}, "sites": [["Ba", "1a", 0, 0, 0], ["Ba", "1a", 0.2251, 0.5906, 0.7953], ["Ba", "1a", 0.4513, 0.1849, 0.59], ["Bi", "1a", 0.7597, 0.9112, 0.4059], ["Bi", "1a", 0.8188, 0.4919, 0.2041], ["F", "1a", 0.041, 0.9208, 0.2901], ["F", "1a", 0.0337, 0.9763, 0.1468], ["F", "1a", 0.0159, 0.3897, 0.4735], ["F", "1a", 0.1464, 0.5386, 0.6455], ["F", "1a", 0.3069, 0.6449, 0.9506], ["F", "1a", 0.3222, 0.052, 0.4361], ["F", "1a", 0.3966, 0.6618, 0.2106], ["F", "1a", 0.5317, 0.2366, 0.7447], ["F", "1a", 0.6958, 0.3521, 0.059], ["F", "1a", 0.7839, 0.3122, 0.3302], ["F", "1a", 0.7475, 0.811, 0.537], ["F", "1a", 0.9195, 0.9452, 0.8479]], "relaxed_in": "r²SCAN", "starting_structure": "a calculated one from the Alexandria database"}, "values": {"r²SCAN_gap_without_the_coupling_eV": 5.87, "r²SCAN_gap_with_the_coupling_eV": 4.84, "valence_top_at": "near k = (0.42, 0.08, −0.37)", "conduction_bottom_at": "near k = (0.37, 0.02, −0.57)", "valence_spin_splitting_meV": 27, "valence_spin_splitting_coefficient_α_eV_Å": 0.13, "conduction_spin_splitting_meV": 670}, "ground_state": {"method": "r²SCAN", "program": "dft", "energy_above_hull_meV_per_atom": 68, "magnetic_order": "none"}, "notes_on_the_results": {"notes": ["Without the coupling, the conduction edge at the zone-boundary point k = (0.5, 0, −0.5) has three levels within 1.03 eV. With it, the second pair of levels there lies 388 meV higher than the first, and the third 2.05 eV higher. The closest fit to one threefold level has a split-off energy of 1.65 eV, with the reverse of the coupling's sign in p orbitals. That doesn't count as a value, since levels so far apart may be unrelated, and fit by chance.", "Without the coupling, the valence edge isn't a threefold level that lies clear of the other bands, so it gets no split-off energy.", "Spins at the valence edge: the band's two branches lie 27 meV apart. The edge lies 0.145 Å⁻¹ from the zone-boundary point k = (0.5, 0, −0.5), where time reversal makes them meet, and 8.5 meV higher than the band there. Near that point they part by 2αk, with a linear coefficient α of 0.13 eV Å roughly along [1 0 0] and next to nothing across it. The spins keep mostly to one axis, along [2 −2 3]. Their component along it makes up 93% of their squared length, with each direction of k weighted by its splitting squared. Rashba's pattern makes up 55% of the spins' squared length, with the same weights.", "Spins at the conduction edge: the next level's spin isn't opposed to the edge's. The edge and the nearest level with an opposed spin lie 667 meV apart, with their spins along [3 −3 2]. The edge is a valley away from the k-points at which time reversal makes them meet, so it has no linear coefficient. Of such points the band comes nearest to the edge at the zone-boundary point k = (0.5, 0, −0.5), 134 meV higher, near which its branches part by 2αk, with α of 1.19 eV Å roughly along [1 0 0] and next to nothing across it."]}, "run_times": {"this_property": ["r²SCAN+SOC single point with band energies (17 atoms, 36 k-points, with a search for the band edges over many further k-points): 1.7 min on 16 vCPUs (AMD EPYC)."]}}